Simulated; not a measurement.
{"formula": "Hf2Fe3Ru", "space_group": "P6_3/mmc", "property": "relaxed structure and formation energy", "method": {"name": "r²SCAN", "program": "dft", "known_error": "On magnetic metals in our tests, it missed measured formation enthalpies by 0.08 eV per atom and volumes by 2% on average. Its competing phases and elements may have used any of our builds. Put on one zero, their energies agreed within 0.13 meV per atom in nine of ten, but about one magnetic run in fifty ended in another state."}, "notes": ["A learned potential took the relaxation's first steps, and DFT finished it. No distortion of lower symmetry was looked for, except any that an order of spins or orbitals brings, so the crystal may be unstable against one.", "The values with spin–orbit coupling rest on a further run, with no atom moved and the spins started along c. All the others leave it out.", "The hull is built from a list of measured and predicted phases of these elements, in the same method. Most of those were relaxed by a learned potential and then loosely by DFT, which in a few left the potential's cell as it was.", "In our tests the cohesive energies of 22 transition metals missed by 0.4 eV per atom on average, and a compound carries its elements' errors in proportion.", "The states at the Fermi level are averaged over about 0.1 eV.", "The formation energy is relative to hcp Hf, ferromagnetic bcc Fe and hcp Ru.", "Our list of phases has no other structure of this formula, so none was compared.", "r²SCAN puts the magnetic metals Cr, Fe and Co too low in energy beside many of their compounds, so one that has been made can seem unstable, most of all where that element is among its competing phases. In our tests, the formation energies of CoSb, Co₂P, Zr₂Co, HfCo₂, FeGe, FeSi and Cr₃Si lay about 0.1 to 0.2 eV per atom above measured ones, but those of Pt's alloys with Cr or Fe (CrPt₃, FePt, FePt₃ and Fe₃Pt) lay about as far below.", "r²SCAN can give a metal moments that are too large, or that the real one lacks, and can choose the wrong order."], "values": {"formation_energy_eV_per_atom": -0.307, "energy_above_hull_meV_per_atom": 110, "cohesive_energy_eV_per_atom": 5.81, "band_gap_eV": 0.0, "states_at_fermi_level_per_eV_per_atom": 0.52, "unenhanced_sommerfeld_coefficient_mJ_per_K2_per_mol_of_atoms": 1.24, "density_g_per_cm3": 11.59, "volume_Å3_per_atom": 14.93, "magnetic_order": "ferromagnetic", "kind_of_order_is_decided_in_this_method": true, "net_moment_μB_per_formula_unit": 6.16, "formation_energy_with_spin_orbit_eV_per_atom": -0.312, "band_gap_with_spin_orbit_eV": 0.0, "states_at_fermi_level_with_spin_orbit_per_eV_per_atom": 0.54, "dimensions_of_bonding": 3, "is_polar": false, "nearest_neighbours_Å": {"Fe–Fe": 2.43, "Fe–Ru": 2.55, "Hf–Ru": 2.92}, "neighbours": {"Hf": "3 Ru at 2.92 Å, 9 Fe (6 at 2.94 and 3 at 2.96 Å) and 4 Hf (3 at 3.06 and 1 at 3.13 Å)", "Fe": "4 Fe (2 at 2.43 and 2 at 2.55 Å), 2 Ru at 2.55 Å and 6 Hf (4 at 2.94 and 2 at 2.96 Å) [icosahedron]", "Ru": "6 Fe at 2.55 Å and 6 Hf at 2.92 Å [icosahedron]"}, "lowest_mixture_of_other_formulas": [{"formula": "HfFe2", "space_group": "Fd-3m", "share_of_atoms": 0.333, "formation_energy_eV_per_atom": -0.256, "structure_is_from": "the Materials Project"}, {"formula": "HfFe5", "space_group": "F-43m", "share_of_atoms": 0.333, "formation_energy_eV_per_atom": -0.133, "structure_is_by_analogy": true}, {"formula": "HfRu", "space_group": "Pm-3m", "share_of_atoms": 0.333, "formation_energy_eV_per_atom": -0.864, "structure_is_from": "the Materials Project"}], "energy_above_that_mixture_meV_per_atom": 110}, "structure": {"cell": {"a": 4.979, "c": 8.347}, "sites": [["Hf", "4f", "1/3", "2/3", 0.0625], ["Fe", "6h", 0.8296, 0.6592, 0.25], ["Ru", "2a", 0, 0, 0]], "relaxed_in": "r²SCAN", "before_relaxation": {"source": "a calculated one from the Alexandria database", "space_group": "P6_3/mmc", "cell": {"a": 4.943, "c": 8.38}, "sites": [["Hf", "4f", "1/3", "2/3", 0.0652], ["Fe", "6h", 0.8294, 0.6588, 0.25], ["Ru", "2a", 0, 0, 0]]}}, "run_times": {"relaxation_and_ground_state": ["The learned potential PET-OMat, first guess at the structure, which DFT may not use (12 atoms): 10 s on 4 vCPUs (AMD EPYC).", "r²SCAN single point (12 atoms, 75 k-points, spin-polarised): 52 s on 4 vCPUs (Intel Xeon).", "r²SCAN relaxation, 3 runs (spin-polarised): from 22 s (12 atoms, 320 k-points, 6 steps) to 2.5 min (24 atoms, 192 k-points, 5 steps) on 16 vCPUs (Intel Xeon), summing to 4.4 min.", "r²SCAN single point, 5 runs (12 atoms, light settings): from 21 s (320 k-points) to 56 s (384 k-points, spin-polarised) on 4 vCPUs (Intel Xeon), summing to 3.5 min.", "r²SCAN single point, 9 runs (spin-polarised): from 23 s (12 atoms, 320 k-points, light settings) to 97 s (24 atoms, 300 k-points) on 16 vCPUs (Intel Xeon), summing to 5.9 min.", "r²SCAN single point with band energies (12 atoms, 600 k-points, bands at 125 k-points, spin-polarised): 36 s on 16 vCPUs (Intel Xeon).", "r²SCAN single point with density of states (12 atoms, 144 k-points, 1,152-point k-mesh for the density of states, spin-polarised): 30 s on 16 vCPUs (Intel Xeon).", "r²SCAN+SOC single point with density of states (12 atoms, 144 k-points, 1,152-point k-mesh for the density of states): 76 s on 16 vCPUs (Intel Xeon).", "Together these used 3.7 vCPU-hours."]}}